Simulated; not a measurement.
{"formula": "La2Co3Si5", "space_group": "Ibam", "property": "orbital make-up of the electronic states", "method": {"name": "r²SCAN, with Löwdin's projections of the states", "program": "our DFT code", "known_error": "In our tests on 61 crystals, our DFT code and VASP agreed within 0.05 eV on a centre and 1 point on a share nine times in ten, but another choice of orbitals often changes a share by 10 to 60% of itself, and typically moves a centre by 0.1 eV, or by 0.3 for an early metal's d and 0.7 for a metal's p."}, "notes": ["Our DFT code projects the states on free atoms' orbitals, made orthogonal by Löwdin's method, and our own script averages over energy, so counts and shares are approximate.", "A shell's centre is the mean energy of the middle 80% of its filled states, over all its element's atoms, and its marks are the means around their 10% and 90% points. Its count includes its share of the bonds, so a formally empty shell has one too.", "Energies are from the Fermi level, and states are counted down to −12 eV, or −17 for La 5d and Si 3p. A shell may have gaps between its marks, so its centre is a mean and needn't be a level. Weight in a distant band can pull a mark far out, and the centre too.", "Densities of states are of both spins, and are converged to about 5%, except beside narrow peaks and in dips. Those at the Fermi level are averaged over about 0.1 eV, so beside a steep edge they take in its tail.", "The rest of the states lies in shells that aren't named, such as most elements' outer s, or in no orbital, as between the atoms. Most metals' empty p shells aren't projected on, so their neighbours' counts and shares take in part of that weight.", "The d shell of La is wide enough to take in part of the neighbours' states, so its weight in the filled states and at the Fermi level can be too high.", "The f shell of La is empty in the free atom, so its count is mixed in from other states, and its weight in the filled states and at the Fermi level depends much on the projection.", "The remaining notes are on the crystal's structure and ground state.", "r²SCAN puts the magnetic metals Cr, Fe and Co too low in energy beside many of their compounds, so one that has been made can seem unstable, most of all where that element is among its competing phases.", "r²SCAN can give a metal moments that are too large, or that the real one lacks, and can choose the wrong order."], "caution": "The crystal's structure or ground state is in some doubt; see the notes after the results.", "values": {"filled_shells": {"La 5d": {"electrons_per_atom": 2.5, "centre_eV": -2.93, "lower_mark_eV": -8.2, "upper_mark_eV": -0.5}, "La 4f": {"electrons_per_atom": 0.2, "centre_eV": -1.85, "lower_mark_eV": -5.4, "upper_mark_eV": -0.3}, "Co 3d": {"electrons_per_atom": 8.0, "centre_eV": -1.66, "lower_mark_eV": -3.4, "upper_mark_eV": -0.6}, "Si 3p": {"electrons_per_atom": 2.8, "centre_eV": -3.51, "lower_mark_eV": -8.9, "upper_mark_eV": -0.9}}, "states_at_the_fermi_level_per_eV_per_atom": 0.52, "mean_states_per_eV_per_atom_in_ranges_from_the_fermi_level": {"−1.5 to 0 eV": 1.17, "−0.3 to 0 eV": 0.59, "0 to 0.3 eV": 0.42, "0 to 1.5 eV": 0.33}, "shares_at_the_fermi_level_percent": {"Co 3d": 47, "Si 3p": 24, "La 5d": 18, "La 4f": 3, "the rest": 9}, "states_at_the_fermi_level_per_eV_per_atom_of_its_element": {"La 5d": 0.47, "La 4f": 0.078, "Co 3d": 0.81, "Si 3p": 0.24}}, "structure": {"cell": {"a": 9.73, "b": 11.524, "c": 5.756}, "sites": [["La", "8j", 0.2411, 0.3703, 0], ["Co", "4a", 0, 0, 0.25], ["Co", "8j", 0.114, 0.6336, 0], ["Si", "4b", 0.5, 0, 0.25], ["Si", "8g", 0, 0.2432, 0.25], ["Si", "8j", 0.1427, 0.1069, 0]], "relaxed_in": "r²SCAN", "starting_structure": "a calculated one from the Alexandria database"}, "ground_state": {"method": "r²SCAN", "program": "our DFT code", "energy_above_hull_meV_per_atom": 40, "magnetic_order": "antiferromagnetic", "kind_of_order_is_decided_in_this_method": false}, "notes_on_the_results": {"notes": ["Within 1.5 eV of the Fermi level the density of states, per eV and atom and averaged over about 0.1 eV, is highest (2.05) at −1.25 eV. It stays above half of that from −1.83 to −0.68 eV, which reaches beyond those 1.5 eV. Within 1.5 eV of the Fermi level it is lowest (0.25) at +0.50 eV.", "The remaining notes are on the crystal's structure and ground state.", "The magnetic order is undecided, since the lowest states are too close to rank with confidence."]}, "run_times": {"this_property": ["Our DFT code, r²SCAN single point with density of states (40 atoms, 147 k-points, 720-point k-mesh for the density of states, spin-polarised): 18 min on 16 vCPUs (AMD EPYC)."]}}